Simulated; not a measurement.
{"formula": "CoRu", "space_group": "Pmma", "property": "magnetocrystalline anisotropy and orbital moments", "method": {"name": "r²SCAN with spin–orbit coupling, in the projected form, by second variation, summed by tetrahedra", "program": "dft", "known_error": "On 20 ferromagnetic metals in our tests, given their measured structures and orders, it had the measured easy direction for 16 and the anisotropy constant within a factor of two for 10, but another order can reverse its sign. r²SCAN has no unique form for spins that can tilt. On 60 random magnets with small cells, in the DFT code but with smearing, older PAW data and coarser k-meshes, the spin–orbit part in its multicollinear form, which we trust less, differed from the projected form's by a median of 21%, and had the other sign for 6. In the projected form, second variation came within 10% of self-consistent runs for 56 of the 58 of those that had both."}, "notes": ["The anisotropy is for 0 K, and includes the dipolar energy. We haven't tested the orbital moments against measurements.", "The remaining notes are on the crystal's structure and ground state.", "r²SCAN puts the magnetic metals Cr, Fe and Co too low in energy beside many of their compounds, so one that has been made can seem unstable, most of all where that element is among its competing phases.", "r²SCAN can give a metal moments that are too large, or that the real one lacks, and can choose the wrong order."], "values": {"anisotropy_constant_MJ_per_m3": 0.72, "anisotropy_energy_meV_per_magnetic_atom": 0.11, "easy_axis": "b", "hard_axis": "c", "direction_is_clear_of_the_k_point_error": true, "orbital_moments_μB": {"spins along b": {"Co": 0.073, "Ru": -0.005}, "spins along a": {"Co": 0.076, "Ru": 0.007}}}, "structure": {"cell": {"a": 4.134, "b": 2.654, "c": 4.422}, "sites": [["Co", "2e", 0.25, 0, 0.1644], ["Ru", "2f", 0.25, 0.5, 0.6747]], "relaxed_in": "r²SCAN", "starting_structure": "an ordered model of a disordered alloy, made by putting other elements into a structure from the Materials Project or the Crystallography Open Database and relaxing it with the learned potential PET-OMat"}, "ground_state": {"method": "r²SCAN", "program": "dft", "energy_above_hull_meV_per_atom": 183, "magnetic_order": "antiferromagnetic"}, "notes_on_the_results": {"notes": ["In the calculated order, spins are parallel out to 2.65 Å, and opposed in all of the Co–Co pairs at 3.62 Å and in none at 3.66 Å. The real crystal's pattern can be another.", "Spin–orbit coupling is added to the collinear state by second variation. In r²SCAN the spin moments within atomic spheres are Co ±1.69, Ru ±0.33 μB. The magnetic atoms are taken to be those of Co.", "The easiest direction is b. Spins along a cost 0.109 meV per magnetic atom more, and along c, the hardest, 0.164. The barrier between the first two is K = 0.72 MJ/m³, to within about 0.07 from the k-points and how they are summed.", "In meV per magnetic atom, the energy along a less that along b is made of +0.127 from spin–orbit coupling in second variation with smearing, −0.017 from removing the smearing and −0.001 from the dipolar fields between the atoms (without a sample's shape). Half the change in each element's spin–orbit energy is Co +0.048, Ru +0.074. That splits what two elements cause together equally between them, and would add up to the first part if second order were exact.", "Orbital moments are means over a site's atoms, projected on orthogonalised (Löwdin) atomic orbitals, in second variation, and positive where parallel to the atom's spin.", "The dipolar part is summed over the spin density of the run without spin–orbit coupling. It leaves out each atom's field on itself, taking an atom to be all the points that lie nearest to it.", "In its projected form, r²SCAN sees the spin density only along the direction that is being tested, so a tilt of the spins away from that direction has no exchange field.", "The finest k-mesh has 4,096 points. The directions' energies are summed on it by tetrahedra, which have no smearing but converge more slowly with the k-mesh. The density, the spin and orbital moments and the elements' shares have a Gaussian smearing of 0.1 eV. The PAW data and the cutoff, of 561 eV, are the defaults of the DFT code."]}, "run_times": {"this_property": ["r²SCAN single point (8 atoms, 512 k-points, spin-polarised): 21 s on 4 vCPUs (Intel Xeon).", "NumPy and SciPy, dipolar sum over the spin density: 2 s on 4 vCPUs (Intel Xeon).", "r²SCAN single point with force-theorem magnetic anisotropy, continued from the converged state (8 atoms, 512 k-points, 4,096-point k-mesh for the non-self-consistent bands, spin-polarised): 5.0 min on 4 vCPUs (Intel Xeon).", "Together these used 22 vCPU-minutes."]}}